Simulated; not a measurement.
{"formula": "LaAuZn2In", "space_group": "I-4m2", "property": "relaxed structure and formation energy", "method": {"name": "r²SCAN", "program": "our DFT code", "known_error": "On alloys and other crystals with few anions or none in our tests, it missed measured formation enthalpies by 0.05 eV per atom and volumes by 1.5% on average. Its competing phases and elements may have used any of our builds. Put on one zero, their energies agreed within 0.13 meV per atom in nine of ten, but about one magnetic run in fifty ended in another state."}, "notes": ["A learned potential took the relaxation's first steps, and DFT finished it. No distortion of lower symmetry was looked for, except any that an order of spins or orbitals brings, so the crystal may be unstable against one.", "The values with spin–orbit coupling rest on a further run, with no atom moved. All the others leave it out. In our tests on six compounds, our DFT code and VASP differed by 0.01 eV per atom on average in the coupling's effect on the formation energy.", "The hull is built from a list of measured and predicted phases of these elements, in the same method. Most of those were relaxed by a learned potential and then loosely by DFT, which in a few left the potential's cell as it was.", "In our tests the cohesive energies of 22 transition metals missed by 0.4 eV per atom on average, and a compound carries its elements' errors in proportion.", "The states at the Fermi level are averaged over about 0.1 eV.", "The formation energy is relative to double hcp La, fcc Au, hcp Zn and tetragonal In.", "Our list of phases has no other structure of this formula, so none was compared."], "values": {"formation_energy_eV_per_atom": -0.53, "energy_above_hull_meV_per_atom": 50, "cohesive_energy_eV_per_atom": 3.07, "band_gap_eV": 0.0, "states_at_fermi_level_per_eV_per_atom": 0.68, "unenhanced_sommerfeld_coefficient_mJ_per_K2_per_mol_of_atoms": 1.61, "density_g_per_cm3": 9.02, "volume_Å3_per_atom": 21.41, "magnetic_order": "none", "formation_energy_with_spin_orbit_eV_per_atom": -0.541, "band_gap_with_spin_orbit_eV": 0.0, "states_at_fermi_level_with_spin_orbit_per_eV_per_atom": 0.66, "dimensions_of_bonding": 3, "is_polar": false, "nearest_neighbours_Å": {"Zn–Zn": 2.44, "Au–Zn": 2.69, "Zn–In": 2.69, "La–Zn": 3.34}, "neighbours": {"La": "8 Zn at 3.34 Å, 4 Au at 3.53 Å and 4 In at 3.53 Å", "Au": "4 Zn at 2.69 Å, 4 In at 3.11 Å and 4 La at 3.53 Å [distorted cuboctahedron]", "Zn": "1 Zn at 2.44 Å, 2 Au at 2.69 Å, 2 In at 2.69 Å and 4 La at 3.34 Å", "In": "4 Zn at 2.69 Å, 4 Au at 3.11 Å and 4 La at 3.53 Å [distorted cuboctahedron]"}, "lowest_mixture_of_other_formulas": [{"formula": "LaAu2Zn9", "space_group": "I4_1/amd", "share_of_atoms": 0.436, "formation_energy_eV_per_atom": -0.356, "structure_is_from": "Alexandria"}, {"formula": "LaAuIn", "space_group": "P-62m", "share_of_atoms": 0.382, "formation_energy_eV_per_atom": -0.866, "structure_is_from": "the Materials Project"}, {"formula": "LaZn2In2", "space_group": "I4/mmm", "share_of_atoms": 0.182, "formation_energy_eV_per_atom": -0.514, "structure_is_by_analogy": true}], "energy_above_that_mixture_meV_per_atom": 50}, "structure": {"cell": {"a": 4.401, "c": 11.053}, "sites": [["La", "2a", 0, 0, 0], ["Au", "2c", 0, 0.5, 0.25], ["Zn", "4e", 0, 0, 0.3896], ["In", "2d", 0, 0.5, 0.75]], "relaxed_in": "r²SCAN", "before_relaxation": {"source": "a calculated one from the Open Quantum Materials Database", "space_group": "I-4m2", "cell": {"a": 4.391, "c": 11.345}, "sites": [["La", "2a", 0, 0, 0], ["Au", "2c", 0, 0.5, 0.25], ["Zn", "4e", 0, 0, 0.3917], ["In", "2d", 0, 0.5, 0.75]]}}, "notes_on_the_results": {"notes": ["No lower state came from starting with parallel or opposed spins."]}, "run_times": {"relaxation_and_ground_state": ["The learned potential PET-MAD, first guess at the structure, which DFT may not use (5 atoms): 11 s on 4 vCPUs (Intel Xeon).", "Our DFT code, r²SCAN single point, 8 runs: from 8 s (5 atoms, 288 k-points, light settings) to 29 s (10 atoms, 144 k-points, spin-polarised, light settings) on 4 vCPUs (AMD EPYC), summing to 2.1 min.", "Our DFT code, r²SCAN single point (10 atoms, 144 k-points, spin-polarised, light settings): 13 s on 16 vCPUs (AMD EPYC).", "Our DFT code, r²SCAN relaxation (5 atoms, 400 k-points, 5 steps): 16 s on 4 vCPUs (AMD EPYC).", "Our DFT code, r²SCAN single point with band energies (5 atoms, 400 k-points, bands at 184 k-points): 21 s on 4 vCPUs (AMD EPYC).", "Our DFT code, r²SCAN single point with density of states (5 atoms, 243 k-points, 1,944-point k-mesh for the density of states): 19 s on 4 vCPUs (AMD EPYC).", "Our DFT code, r²SCAN+SOC single point with density of states (5 atoms, 243 k-points, 1,944-point k-mesh for the density of states): 20 s on 16 vCPUs (AMD EPYC).", "Together these used 22 vCPU-minutes."]}}